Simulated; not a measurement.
{"formula": "Li2Mg6Au", "space_group": "P-3m1", "property": "optical response and colour of a metal", "method": {"name": "r²SCAN", "program": "dft", "known_error": "In our tests on 21 metals, its reflectance near 633 nm missed the measured one by 4 percentage points in the median, but by 19 to 28 in copper, TiN and AuAl₂, and in an earlier test by 38 in VN."}, "notes": ["The spectrum is that of independent particles, without local fields or spin–orbit coupling. The free electrons' damping isn't calculated, but taken as 0.1 eV. The transitions between bands are smeared by 0.1 eV, and their lifetimes, which would smooth peaks and dips, are left out.", "A reflectance is a flat surface's at normal incidence, and the colour is that of its mirror reflection in daylight. They and ε are means over polarisations. The film is free-standing and has that mean ε, and the sunlight is AM1.5G. The sphere is far smaller than the wavelength, and a value for a range is a mean over photon energy.", "The lowest plasmon is taken as the first energy at which ε₁ rises through zero with an ε₂ under 2, or under 5 if that zero is sharp. The strongest peak of energy loss can lie far higher. Over 8 eV ε₁ often grazes zero, so the plasmon can be many eV wide, and another zero could have counted. Its energy hasn't been tested against measurement."], "structure": {"cell": {"a": 4.796, "c": 8.835}, "sites": [["Li", "2d", "1/3", "2/3", 0.2188], ["Mg", "2c", 0, 0, 0.3128], ["Mg", "2d", "1/3", "2/3", 0.5501], ["Mg", "2d", "1/3", "2/3", 0.9031], ["Au", "1a", 0, 0, 0]], "relaxed_in": "r²SCAN", "starting_structure": "a calculated one from the Alexandria database"}, "values": {"unscreened_plasma_energy_of_free_electrons_eV": 6.41, "least_unscreened_plasma_energy_over_polarisations_eV": 6.12, "polarisation_of_plasmon_and_onset": "none, as they are those of the mean ε", "lowest_plasmon_eV": 10.35, "interband_onset_eV": null, "reflectance_percent": {"450 nm": 75, "550 nm": 76, "633 nm": 77, "650 nm": 77}, "permittivity_at_633_nm": {"ε1": -22, "ε2": 20}, "interband_ε2": {"0.5 eV": 52, "0.75 eV": 23, "1 eV": 19, "1.25 eV": 22, "1.5 eV": 28, "2 eV": 19, "3 eV": 7.0, "5 eV": 1.4}, "plasmonic_quality_−ε1/ε2_at_633_nm": 1.1, "colour_CIELAB": {"L*": 90, "a*": 0, "b*": 0, "C*": 0}, "sunlight_absorbed_by_an_opaque_piece_percent": 24, "daylight_through_a_10_nm_film_percent": 21, "width_of_hyperbolic_range_eV": 0.0, "absorption_of_a_small_sphere_in_water_um2_per_um3": {"400 to 700 nm": 12, "700 to 1350 nm": 4.1}, "mean_interband_ε2_from_800_to_2500_nm": 25}, "ground_state": {"method": "r²SCAN", "program": "dft", "energy_above_hull_meV_per_atom": 20, "magnetic_order": "none"}, "notes_on_the_results": {"notes": ["The free electrons' plasma energy is 6.41 eV (6.5 across c and 6.1 along c). With the transitions between bands, the lowest plasmon lies at 10.35 eV, where the mean ε₁ rises through zero and ε₂, with the free electrons' part, is 0.53.", "Up to 8 eV, the mean ε₂ of the transitions between bands has a local peak of 38 at 1.7 eV. It is already over 1 at 0.3 eV, the lowest energy that is looked at, so no onset is given. A clear window, in which it stays under 1 just above the plasmon, is looked for only where the plasmon lies under 5 eV.", "Between 0.5 and 5 eV, a small sphere of it in water absorbs with its most prominent peak at 1.40 eV, where its cross-section for each volume is 5.8 μm² per μm³ and ε is −1.0 + 22i for the polarisation that absorbs most. By 5 eV that cross-section has risen further, to 375. The sphere's plasmon needs ε₁ near −3.5 and a small ε₂.", "From 1.42 eV to 1.58 eV, ε₁ is negative for one polarisation and positive for another. But to count as hyperbolic it has to be larger in size than ε₂ in both, and no such range is 0.05 eV wide. Within that stretch it comes nearest at 1.48 eV, where ε is −8.9 + 27i across c and 4.7 + 29i along c."]}, "run_times": {"this_property": ["r²SCAN single point with independent-particle optics (9 atoms, 405 k-points, 96 bands, k·p interpolation between the k-points): 69 s on 4 vCPUs (Intel Xeon)."]}}